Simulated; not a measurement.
{"formula": "Mn2CoInN", "space_group": "P4/mmm", "property": "magnetic ground state among collinear orders", "method": {"name": "r²SCAN", "program": "dft", "known_error": "On metals of V to Ni other than oxides and halides in our tests, it told rightly whether a magnet has a net moment or is an antiferromagnet in 82 of 96, made strong magnets' net moments 14% too large on average, and gave moments to 13 of 22 that have no magnetic order. Its competing phases and elements may have used any of our builds. Put on one zero, their energies agreed within 0.13 meV per atom in nine of ten, but about one magnetic run in fifty ended in another state."}, "notes": ["The moments are spins alone, and a site's is that within a sphere whose radius is about 0.4 of its atom's shortest bond.", "Plain r²SCAN's moments in the antiferromagnetic metals that we tested were about right where the measured ones are large, but 1 to 2 μB too high where those are about 2 μB or less. Plain r²SCAN also gives moments, small or large, to many metals that have no magnetic order.", "r²SCAN's large moments on Mn made several metals' volumes over 5% too large in our tests."], "caution": "Some of these results are doubtful; see the notes after them.", "values": {"magnetic_order": "antiferromagnetic", "kind_of_order_is_decided_in_this_method": true, "net_moment_μB_per_formula_unit": 0.0, "site_moments_μB": {"Mn": [3.04, -3.04], "Co": [1.27, -1.27]}, "list_of_orders": [{"order": "parallel spins", "energy_meV_per_magnetic_atom": 0}, {"order": "spins opposed in 1/4 of the Co–Mn pairs at 2.81 Å, 1/4 of the Mn–Mn pairs at 2.84 Å, half at 3.93 Å, half of the Co–Co pairs at 3.93 Å and half of the bridged Mn–Mn pairs at 4.01 Å", "energy_meV_per_magnetic_atom": 8.6}, {"order": "the ground state's order (spins opposed in half of the Co–Mn pairs at 2.81 Å, half of the Mn–Mn pairs at 2.84 Å, all at 3.93 Å, all of the Co–Co pairs at 3.93 Å and all of the bridged Mn–Mn pairs at 4.01 Å)", "energy_meV_per_magnetic_atom": 10.5}, {"order": "Co opposed to Mn (spins opposed in all of the Co–Mn pairs at 2.81 Å, none of the Mn–Mn pairs at 2.84 Å, none at 3.93 Å, none of the Co–Co pairs at 3.93 Å and none of the bridged Mn–Mn pairs at 4.01 Å)", "energy_meV_per_magnetic_atom": 65}]}, "structure": {"cell": {"a": 3.99, "c": 4.022}, "sites": [["Mn", "2e", 0, 0.5, 0.5], ["Co", "1a", 0, 0, 0], ["In", "1c", 0.5, 0.5, 0], ["N", "1b", 0, 0, 0.5]], "relaxed_in": "r²SCAN", "starting_structure": "a calculated one from the Alexandria database"}, "ground_state": {"method": "r²SCAN", "program": "dft", "energy_above_hull_meV_per_atom": 140}, "notes_on_the_results": {"notes": ["By their coarse meshes of k-points, the list's energies can be several meV off.", "Spins are opposed in half of the Mn–Mn pairs at 2.82 Å and in half of the Co–Mn pairs at 2.83 Å. The spins form alternating (111) layers, 2.3 Å apart. The pairs that N bridges at over 140° are Mn–N–Mn at 3.99 Å (180°), all opposed; and Co–N–Co at 4.02 Å (180°), all opposed.", "This is the lowest state found from nine collinear starts. The list's distances and energies, per Mn or Co atom, are from rougher runs with fewer k-points, on the structure relaxed from parallel spins. With the two compared states relaxed and with the full k-points, this state lies 4.9 meV per Mn or Co atom below parallel spins. The list leaves out further states, from +11.5 up.", "In its magnetic order, a distortion strains the crystal by up to 2.8%, which is averaged out in the structure that is given."]}}